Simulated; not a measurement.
{"formula": "CuFe2(AsO4)2(OH)2", "space_group": "P-1", "property": "lattice thermal conductivity", "of": {"temperature_K": 300}, "method": {"name": "the phonons' Boltzmann equation with three-phonon, four-phonon and isotope scattering but none by spins, and wave-like tunnelling between branches, on forces from r²SCAN+U", "program": "The DFT code, and phono3py 4.13, with our own scripts for the force constants, the four-phonon rates and the isotopes' scattering", "known_error": "In our test of r²SCAN near 300 K on 44 crystals that are bonded in three dimensions, it lay typically 13% above single crystals' measured values and 50% above polycrystals', and one in ten was off by a factor of 2. None of those was a metal or a magnet, or held hydrogen. Our first tests had four-phonon rates from the quartic constants alone. With this record's method, on r²SCAN's or r²SCAN+rVV10's forces from the DFT code, 68 crystals' conductivities near 300 K lay a median of 12% above their measured values, and missed them by a factor of 1.3 on average. Most of those have no molecular ion."}, "notes": ["The conductivity is a mean over directions, for the perfect lattice as it is at 0 K, whether or not that survives to this temperature.", "The force constants were fitted to the forces in 70 randomly displaced supercells, with Born charges found by perturbation theory with PBEsol+U, on the crystal as relaxed in that, with a U of 7 eV on Cu and 3.5 eV on Fe.", "The forces are those of the antiferromagnetic state that was calculated, at 0 K. Heat that the spins carry is left out, and so is their scattering of phonons. That scattering would lower the lattice's part, above all where the spins are disordered. In our test at 300 K, MnF₂, MnO and MnTe, and NiO and Fe₂O₃ with a U, came out at 0.7 to 1.4 times their measured conductivities, but Cr₂O₃ at 3.4 times.", "The strongest bonds set the cubic forces' share, which says little of a loosely held atom.", "The carriers' medians are weighted by the heat that each mode carries, and that of the free path needn't be the product of the other two. These medians follow whichever modes still carry the heat, so more scattering can raise them.", "Branches are counted from the lowest at each wavevector.", "The phonons' mesh has 405 wavevectors, and a listed mode's share of the heat is that of all its equivalent wavevectors together. The modes nearest Γ also stand for the longer waves that the mesh misses, so their shares, and those of the lowest frequencies, depend on the mesh.", "Tunnelling between branches is in the conductivity, and is left out of the shares of the heat and of the medians.", "Hydrogen's zero-point motion is large, and its effect on the force constants is left out. In our test, r²SCAN gave LiH 1.5 times its measured conductivity, and NaH 3 times a pressed pellet's.", "An element's sites are numbered in the order in which the structure lists them.", "The heat capacity and the diffusivity too are the vibrations' alone.", "Wavevectors q are in the reciprocal axes of the conventional cell.", "The remaining notes are on the crystal's structure and ground state.", "r²SCAN+U can choose the wrong magnetic order, or give one to a crystal that really has none."], "caution": "The crystal's structure or ground state is in some doubt; see the notes after the results.", "values": {"conductivity_W_per_m_K": 5.3, "conductivity_by_axis_W_per_m_K": {"a": 4.6, "b": 6.1, "c": 4.9}, "principal_conductivities_W_per_m_K": [4.2, 5.0, 6.6], "isotopically_pure_conductivity_W_per_m_K": 5.3, "conductivity_in_100_nm_grains_W_per_m_K": 3.6, "conductivity_by_axis_within_one_100_nm_grain_W_per_m_K": {"a": 3.0, "b": 4.5, "c": 3.4}, "frequency_below_which_heat_is_carried_in_100_nm_grains_cm-1": {"50%": 75, "90%": 221}, "percent_of_heat_by_the_lowest_three_branches_in_100_nm_grains": 66, "lattice_thermal_diffusivity_mm2_per_s": 2.1, "isochoric_heat_capacity_MJ_per_m3_K": 2.56, "heat_carriers": {"median_free_path_nm": 38, "median_speed_km_per_s": 3.1, "median_lifetime_ps": 11, "percent_of_heat_capacity_that_carries_half_the_heat": 0.71}, "frequency_below_which_heat_is_carried_cm-1": {"50%": 62, "90%": 178}, "percent_of_heat_by_frequency_cm-1": {"0 to 50": 38, "50 to 100": 39, "100 to 150": 11, "150 to 200": 5, "200 to 250": 3, "250 to 300": 2, "over 300": 4}, "percent_of_heat_by_branch": {"1": 20, "2": 34, "3": 22, "4": 4, "5": 3, "6": 2, "7 to 51": 15}, "modes_that_carry_the_most_heat": [{"branch": 2, "at": "q = (1/9, 0, 0)", "equivalent_wavevectors": 2, "frequency_cm-1": 25, "speed_km_per_s": 3.4, "lifetime_ps": 94, "percent_of_heat": 3.9}, {"branch": 3, "at": "q = (1/9, 0, 0)", "equivalent_wavevectors": 2, "frequency_cm-1": 44, "speed_km_per_s": 5.8, "lifetime_ps": 25, "percent_of_heat": 3.1}, {"branch": 3, "at": "q = (0, 1/9, 0)", "equivalent_wavevectors": 2, "frequency_cm-1": 44, "speed_km_per_s": 5.9, "lifetime_ps": 25, "percent_of_heat": 3.1}, {"branch": 2, "at": "q = (0, 0, 1/5)", "equivalent_wavevectors": 2, "frequency_cm-1": 32, "speed_km_per_s": 3.3, "lifetime_ps": 48, "percent_of_heat": 2.4}, {"branch": 3, "at": "q = (1/9, 0, −1/5)", "equivalent_wavevectors": 2, "frequency_cm-1": 65, "speed_km_per_s": 6.0, "lifetime_ps": 13, "percent_of_heat": 2.1}, {"branch": 3, "at": "q = (0, 0, 1/5)", "equivalent_wavevectors": 2, "frequency_cm-1": 52, "speed_km_per_s": 5.2, "lifetime_ps": 14, "percent_of_heat": 1.8}, {"branch": 2, "at": "q = (1/9, −1/9, 0)", "equivalent_wavevectors": 2, "frequency_cm-1": 33, "speed_km_per_s": 3.7, "lifetime_ps": 34, "percent_of_heat": 1.8}, {"branch": 2, "at": "q = (0, 1/9, −1/5)", "equivalent_wavevectors": 2, "frequency_cm-1": 36, "speed_km_per_s": 3.5, "lifetime_ps": 33, "percent_of_heat": 1.7}], "heat_capacity_weighted_anharmonic_linewidth_percent_of_frequency": 2.1, "cubic_forces_at_classical_thermal_displacements_percent_of_harmonic": 17, "four_phonon_percent_of_heat_carrying_phonons_scattering": 12, "tunnelling_percent_of_conductivity": 7}, "structure": {"cell": {"a": 5.143, "b": 5.293, "c": 7.552, "alpha": 102.77, "beta": 104.02, "gamma": 102.44}, "sites": [["Cu", "1a", 0, 0, 0], ["Fe", "2i", 0.2267, 0.5915, 0.2237], ["H", "2i", 0.2648, 0.3369, 0.8738], ["As", "2i", 0.3182, 0.794, 0.6913], ["O", "2i", 0.0314, 0.7616, 0.772], ["O", "2i", 0.1206, 0.3327, 0.9372], ["O", "2i", 0.2085, 0.7889, 0.4629], ["O", "2i", 0.4411, 0.5295, 0.715], ["O", "2i", 0.4464, 0.911, 0.1709]], "relaxed_in": "r²SCAN+U (U = 2.5 eV on Fe)", "starting_structure": "a measured one from the Crystallography Open Database"}, "ground_state": {"method": "r²SCAN+U", "program": "dft", "energy_above_hull_meV_per_atom": 0, "magnetic_order": "antiferromagnetic"}, "notes_on_the_results": {"notes": ["The isotopes' scattering is by Tamura's formula, with each atom's density of modes from our own sum over 19,607 wavevectors, in place of phono3py's widths.", "The four-phonon rates are our own sum of the golden rule. Beside the quartic constants, their amplitude has the cubic ones in second order, which cancel much of the quartic term where stiff bonds swing.", "Resonances, which the three-phonon rates already count, are subtracted from the four-phonon ones, and a rate that then falls below zero is set to zero.", "The direction of the lowest principal value lies 35° from the normal to b and c.", "The mean conductivity may not be converged, since in the relaxation-time approximation it changes by 16% between a coarser mesh of phonons and this one.", "The value along c is rough, since in the relaxation-time approximation it changes by 23% between a coarser mesh of phonons and this one.", "The conductivity would be 13% higher without four-phonon scattering, and 1% lower in the relaxation-time approximation.", "Our own correction for the longest sound waves, which phono3py's mesh samples poorly, gives 16% of the conductivity.", "The grains' walls are taken to scatter every phonon. The conductivity in grains includes 0.37 W/(m K) of tunnelling, which was calculated again with the walls' scattering added to the modes' widths. The values by axis within one grain include tunnelling.", "Tunnelling isn't calculated again for the mean values without four-phonon scattering and with one isotope of each element, but is held at 0.36 W/(m K).", "By the fitted force constants, the lowest optical mode at Γ is 86 cm⁻¹, moving the atoms mostly along b, with 46% of its kinetic energy on O (24% on O5 and 16% on O4), 41% on As and 13% on Fe; and the lowest mode of the waves that double the cell, at q = (1/2, 0, 1/2), is 48 cm⁻¹, with 43% of its kinetic energy on O (18% on O5 and 11% on O4), 30% on As and 18% on Fe. A mode can be low because its atoms are heavy, so these shares needn't show which atom is held most loosely.", "A separate calculation of its harmonic spectrum, by frozen waves, found no imaginary mode at its own wavevectors.", "The remaining notes are on the crystal's structure and ground state.", "The crystal has moments on Cu, which has no U, and in our tests on such compounds the gap in r²SCAN+U was typically a third of HSE06's."]}, "run_times": {"this_property": ["Drawing of randomly displaced supercells: 4 s on 4 vCPUs (AMD EPYC).", "r²SCAN+U single point, 74 runs (spin-polarised): from 36 s (102 atoms, 8 k-points) to 3.4 min (170 atoms, 9 k-points) on 16 vCPUs (AMD EPYC), summing to 1.8 h.", "PBEsol+U single point, 3 runs (34 atoms, spin-polarised): from 10 s (30 k-points) to 20 s (112 k-points) on 16 vCPUs (AMD EPYC), summing to 43 s.", "PBEsol+U search for the lowest filling of the orbitals (34 atoms, 8 k-points, spin-polarised, light settings): 22 s on 4 vCPUs (AMD EPYC).", "PBEsol+U relaxation (34 atoms, 30 k-points, spin-polarised, 8 steps): 30 s on 16 vCPUs (AMD EPYC).", "PBEsol+U single point with band energies, 2 runs (34 atoms, 112 k-points, spin-polarised): 27 s (bands at 29 k-points) and 62 s (bands at 113 k-points) on 16 vCPUs (AMD EPYC).", "PBEsol+U DFPT permittivity and Born charges with their ground state (34 atoms, 48 k-points, further k-points of its own for the field's response, spin-polarised): 98 s on 16 vCPUs (AMD EPYC).", "phono3py and our own script, phonon Boltzmann transport with three-phonon scattering and randomly sampled four-phonon processes, after a fit of force constants to given forces (17 atoms, 405 three-phonon q-points): 25 min on 16 vCPUs (AMD EPYC).", "Together these used 37 vCPU-hours."]}}